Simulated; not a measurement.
{"formula": "U2H2BrCl3", "space_group": "P3m1", "property": "electric field gradients and quadrupole couplings", "method": {"name": "r²SCAN+rVV10", "program": "dft", "known_error": "In our tests on 74 crystals, none a known magnet or with a U, 83 quadrupole couplings lay typically 10% from the measured ones, but small ones can be far off, and in four salts with nearly degenerate d orbitals Fe's Mössbauer splittings were mostly 1.6 to 3 times too large."}, "notes": ["The gradients are for atoms at rest. Vzz is the tensor's principal value of largest size. A coupling is the size of eQVzz/h, for the isotope's tabulated quadrupole moment Q (Stone, IAEA, INDC(NDS)-0833, 2021). A site's number counts its element's sites in the structure's order.", "Spin–orbit coupling is left out, which can move the gradients at and beside U. In our tests it moved some heavy elements' by next to nothing, and Bi's in Bi₂Se₃ by over half.", "The gradients are those of the magnetic state, whose order, uneven filling of the orbitals or slight distortion can give a site a gradient or an asymmetry that the structure's symmetry forbids. Where it makes a site's atoms differ, the largest is given. An NQR line leaves out the hyperfine field of that order, which would split it.", "Our tests had no ²H.", "The remaining notes are on the crystal's structure and ground state.", "A partly filled 5f shell has several states in r²SCAN, and a calculation can end in one that is up to 0.1 eV per atom above the lowest, with another gap and another ranking of the magnetic orders.", "The ground state's moments on uranium are the spins alone, without the orbital moments that spin–orbit coupling brings. The real moments on uranium, and their order, may be quite different, or they may vanish.", "r²SCAN puts the filled 5f levels of uranium too high and the empty ones too low, so the real gap may be much wider than r²SCAN's, as it was by 1.5 to 2 eV in our tests of three dioxides.", "With spin–orbit coupling a gap in r²SCAN+rVV10 is usually too narrow, so it needn't be nearer the real one than the gap without.", "r²SCAN+rVV10 can choose the wrong magnetic order, or give one to a crystal that really has none."], "caution": "Some of these results are doubtful; see the notes after them.", "values": {"sites": {"U1": {"Vzz_1e21_V_per_m2": null}, "U2": {"Vzz_1e21_V_per_m2": null}, "H1": {"Vzz_1e21_V_per_m2": -0.47, "asymmetry": 0.07, "isotope": "2H", "quadrupole_coupling_size_MHz": 0.033, "highest_NQR_line_MHz": 0.025}, "H2": {"Vzz_1e21_V_per_m2": -0.47, "asymmetry": 0.08, "isotope": "2H", "quadrupole_coupling_size_MHz": 0.033, "highest_NQR_line_MHz": 0.025}, "Br": {"Vzz_1e21_V_per_m2": 3.52, "asymmetry": 0.2, "isotope": "79Br", "quadrupole_coupling_size_MHz": 26.3, "highest_NQR_line_MHz": 13.2}, "Cl1": {"Vzz_1e21_V_per_m2": -0.52, "asymmetry": 0.39, "Vzz_axis": "at 18° to its shortest bond (to U)", "isotope": "35Cl", "quadrupole_coupling_size_MHz": 1.03, "highest_NQR_line_MHz": 0.529}, "Cl2": {"Vzz_1e21_V_per_m2": 0.37, "asymmetry": 0.34, "Vzz_axis": "towards a neighbouring U", "isotope": "35Cl", "quadrupole_coupling_size_MHz": 0.737, "highest_NQR_line_MHz": 0.375}, "Cl3": {"Vzz_1e21_V_per_m2": -0.45, "asymmetry": 0.94, "Vzz_axis": "at 20° to its shortest bond (to U)", "isotope": "35Cl", "quadrupole_coupling_size_MHz": 0.883, "highest_NQR_line_MHz": 0.502}}}, "structure": {"cell": {"a": 3.927, "c": 13.188}, "sites": [["U", "1a", 0, 0, 0], ["U", "1a", 0, 0, 0.4879], ["H", "1b", "1/3", "2/3", 0.4878], ["H", "1c", "2/3", "1/3", 0.9982], ["Br", "1b", "1/3", "2/3", 0.8497], ["Cl", "1b", "1/3", "2/3", 0.1349], ["Cl", "1c", "2/3", "1/3", 0.3524], ["Cl", "1c", "2/3", "1/3", 0.623]], "relaxed_in": "r²SCAN+rVV10", "starting_structure": "a calculated one from the Open Quantum Materials Database"}, "ground_state": {"method": "r²SCAN+rVV10", "program": "dft", "energy_above_hull_meV_per_atom": 15, "magnetic_order": "antiferromagnetic"}, "notes_on_the_results": {"notes": ["In 10²¹ V/m², Vzz comes out as +24.3 (asymmetry 0.06) at U1 and +28.1 (asymmetry 0.03) at U2. That isn't given as a value, since the f shell may be partly filled, and this calculation can't be relied on for which of its orbitals are filled.", "By Löwdin's projections, Cl1's p orbital along the axis of Vzz holds 1.78 electrons, and the two across it 1.77 each on average; Cl2's p orbital along the axis of Vzz holds 1.77 electrons, and the two across it 1.78 each on average; Cl3's p orbital along the axis of Vzz holds 1.78 electrons, and the two across it 1.78 each on average. These counts move charge from anions to cations, so they compare only between sites with like neighbours, and to about 0.03 electron. In our tests an imbalance of under 0.2 electron followed the gradient poorly.", "Where the asymmetry is near 1, Vzz's sign and axis say little.", "The remaining notes are on the crystal's structure and ground state.", "In its magnetic order, a distortion shifts atoms by up to 0.01 Å, which is averaged out in the structure that is given."]}, "run_times": {"this_property": ["r²SCAN+rVV10 single point with electric field gradients (32 atoms, 72 k-points, spin-polarised): 16 min on 16 vCPUs (AMD EPYC).", "r²SCAN+rVV10 single point (32 atoms, 72 k-points, spin-polarised): 24 min on 16 vCPUs (AMD EPYC).", "Together these used 11 vCPU-hours."]}}